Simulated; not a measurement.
{"formula": "Y6SbO12", "space_group": "R-3", "property": "surface energy and work function", "of": {"face": "(2 1 -3 4)", "termination": "YO3, with Y4SbO6 at 0.27 Å beneath it as cut"}, "method": {"name": "r²SCAN on a slab", "program": "dft", "known_error": "In our r²SCAN tests on four faces of Fe and Ni, work functions were 0.25 to 1.0 eV too low, and Fe's mean surface energy matched measurement; other magnets' are untested."}, "notes": ["The slab was started in the crystal's magnetic order, and no other was tried at the face.", "The surface stress is rough: in our test on one face of a metal, it went from 0.8 to 1.9 N/m with the mesh and the thickness.", "The cut breaks 16.1 Y–O (2.20 to 2.55 Å) and 1.5 Sb–O (2.00 Å) bonds per nm², for the two new faces together.", "The slab is bare and stoichiometric. A learned potential (PET-OMat) chose its cut and starting positions, from which r²SCAN relaxed it. A reconstruction may have been missed, and no other thickness was tried.", "The values leave out spin–orbit coupling.", "The remaining notes are on the crystal's structure and ground state.", "r²SCAN can give a metal moments that are too large, or that the real one lacks, and can choose the wrong order."], "caution": "The crystal's structure or ground state is in some doubt; see the notes after the results.", "values": {"surface_energy_J_per_m2": 1.23, "work_function_eV": 5.41, "tensile_surface_stress_averaged_over_directions_N_per_m": 0.6, "outer_atoms_move_out_from_slab_middle_A": {"O": {"least": -0.08, "greatest": 0.11}, "Y": -0.17}}, "structure": {"cell": {"a": 9.8, "c": 9.296}, "sites": [["Y", "18f", 0.0485, 0.259, 0.6501], ["Sb", "3a", 0, 0, 0], ["O", "18f", 0.0359, 0.2234, 0.4009], ["O", "18f", 0.0418, 0.1926, 0.8895]], "relaxed_in": "r²SCAN", "starting_structure": "a calculated one from the Alexandria database", "slab": {"atoms": 114, "thickness_A": 11.3, "surface_cell": {"a": 6.45, "b": 21.32, "gamma": 95.3}}}, "ground_state": {"method": "r²SCAN", "program": "dft", "energy_above_hull_meV_per_atom": 27, "magnetic_order": "ferromagnetic"}, "notes_on_the_results": {"notes": ["The remaining notes are on the crystal's structure and ground state.", "The ground state's Fermi level lies about 0.1 eV below a gap of about 4.3 eV, with 1 hole between them for every 19 atoms. The crystal's carriers and moments are those of holes in its anions' p bands. A functional without exact exchange spreads such holes too far, and so can a hybrid on the same symmetric structure. A real crystal would probably trap them, on single anions or in bonds between two, and not be a magnetic metal."]}, "run_times": {"this_property": ["The learned potential PET-OMat, first guess at the structure, which DFT may not use (19 atoms): 7 s on 4 vCPUs (AMD EPYC).", "The learned potential PET-OMat, screening and relaxations of candidate slabs, 6 runs: from 8 s (at most 96 atoms) to 4.4 min (at most 96 atoms, 13 faces) on 16 vCPUs, summing to 11 min.", "r²SCAN relaxation in a fixed cell, 3 runs (spin-polarised, cell with vacuum): from 60 s (76 atoms, 16 k-points, 5 steps) to 9.8 min (114 atoms, 12 k-points, 11 steps) on 16 vCPUs (AMD EPYC), summing to 21 min.", "r²SCAN single point, 6 runs (spin-polarised): from 83 s (76 atoms, 36 k-points, cell with vacuum) to 7.2 min (114 atoms, 24 k-points, cell with vacuum) on 16 vCPUs (AMD EPYC), summing to 21 min.", "r²SCAN single point with band energies (114 atoms, 24 k-points, bands at 14 k-points, spin-polarised, cell with vacuum): 6.9 min on 16 vCPUs (AMD EPYC).", "Together these used 16 vCPU-hours.", "These runs were for 3 cuts of its faces together."]}}